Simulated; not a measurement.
{"formula": "BaSrPt4", "space_group": "F-43m", "property": "optical response and colour of a metal", "method": {"name": "r²SCAN", "program": "dft", "known_error": "In our tests on 21 metals, its reflectance near 633 nm missed the measured one by 4 percentage points in the median, but by 19 to 28 in copper, TiN and AuAl₂, and in an earlier test by 38 in VN."}, "notes": ["The spectrum is that of independent particles, without local fields or spin–orbit coupling. The free electrons' damping isn't calculated, but taken as 0.1 eV. The transitions between bands are smeared by 0.1 eV, and their lifetimes, which would smooth peaks and dips, are left out.", "A reflectance is a flat surface's at normal incidence, and the colour is that of its mirror reflection in daylight. They and ε are means over polarisations. The film is free-standing and has that mean ε, and the sunlight is AM1.5G. The sphere is far smaller than the wavelength, and a value for a range is a mean over photon energy. The dip is the lowest clear local minimum from 390 to 750 nm, and its place is only rough.", "The lowest plasmon is taken as the first energy at which ε₁ rises through zero with an ε₂ under 2, or under 5 if that zero is sharp. The strongest peak of energy loss can lie far higher. Over 8 eV ε₁ often grazes zero, so the plasmon can be many eV wide, and another zero could have counted. Its energy hasn't been tested against measurement."], "structure": {"cell": {"a": 7.907}, "sites": [["Ba", "4a", 0, 0, 0], ["Sr", "4c", 0.25, 0.25, 0.25], ["Pt", "16e", 0.6247, 0.6247, 0.6247]], "relaxed_in": "r²SCAN", "starting_structure": "a calculated one from the Alexandria database"}, "values": {"unscreened_plasma_energy_of_free_electrons_eV": 3.89, "lowest_plasmon_eV": 11.51, "interband_onset_eV": null, "reflectance_percent": {"450 nm": 44, "550 nm": 65, "633 nm": 63, "650 nm": 62}, "permittivity_at_633_nm": {"ε1": -5.2, "ε2": 31}, "dip_in_reflectance": {"wavelength_nm": 420, "reflectance_percent": 36}, "interband_ε2": {"0.5 eV": 37, "0.75 eV": 25, "1 eV": 20, "1.25 eV": 20, "1.5 eV": 26, "2 eV": 28, "3 eV": 8.6, "5 eV": 7.5}, "plasmonic_quality_−ε1/ε2_at_633_nm": 0.17, "colour_CIELAB": {"L*": 84, "a*": -7, "b*": 17, "C*": 18}, "sunlight_absorbed_by_an_opaque_piece_percent": 44, "daylight_through_a_10_nm_film_percent": 22, "absorption_of_a_small_sphere_in_water_um2_per_um3": {"400 to 700 nm": 20, "700 to 1350 nm": 4.9}, "mean_interband_ε2_from_800_to_2500_nm": 23}, "ground_state": {"method": "r²SCAN", "program": "dft", "energy_above_hull_meV_per_atom": 16, "magnetic_order": "none"}, "notes_on_the_results": {"notes": ["The mean ε₁ first rises through zero at 0.99 eV, but with an ε₂ of 22 that is too damped to count as a plasmon. The lowest zero that is sharp, or has little loss, is the plasmon at 11.51 eV.", "Up to 8 eV, the mean ε₂ of the transitions between bands has local peaks of 33 at 1.8 eV, 11 at 3.5 eV and 6.7 at 6.8 eV. It is already over 1 at 0.3 eV, the lowest energy that is looked at, so no onset is given. A clear window, in which it stays under 1 just above the plasmon, is looked for only where the plasmon lies under 5 eV.", "Between 0.5 and 5 eV, a small sphere of it in water absorbs with its most prominent peak at 2.76 eV, where its cross-section for each volume is 37 μm² per μm³ and ε is −1.8 + 7.6i. By 5 eV that cross-section has risen further, to 58. The sphere's plasmon needs ε₁ near −3.5 and a small ε₂."]}, "run_times": {"this_property": ["r²SCAN single point with independent-particle optics (6 atoms, 8×8×8 k-mesh, 113 bands, k·p interpolation between the k-points): 52 s on 4 vCPUs (AMD EPYC)."]}}